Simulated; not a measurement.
{"subject": "A step of wet etching: the Si–P bond of SiH₂(OH)–PH₂, attacked in water by water, with 3 further water molecules", "context": "The cluster is a free molecule that stands for one site of phosphorus-doped silicon, with no lattice to hold it. The etchant is met in rinses and every aqueous bath. Clusters and etchants are crossed systematically, so this needn't be a workable etch, and one step's rate isn't a film's etch rate.", "cluster_smiles": "O[SiH2:1][PH2:2]", "etchant_smiles": "[OH2:3]", "numbered_atoms": "1 is the centre, 2 leaves it, and 3 or an atom like it attacks. Protons on N, O, S and halogens are free to move, so the names are of the starting forms.", "total_charge": 0, "method": {"search": "A learned potential (OrbMol-v2), with a correction for the solvent that we fitted to DFT, searched at random for the complexes, intermediates and saddles, with protons passing directly or by way of the other molecules. It kept only paths on which the named etchant breaks the named bond, though a water may bind the centre too, and which leave the cluster's other bonds whole. So an attack by another of the molecules, on another bond or on a capping group may be faster. Most of that search ran on a quicker network that we taught to copy the potential, which then refined the lowest. All structures are closed shells, so no path by way of radicals, or of the solid's own electrons and holes, was searched.", "structures_and_vibrations": "B3LYP-D4 in PySCF, in a C-PCM continuum of water with SMD's radii (but at least 2 Å for metals), then converged the lowest candidates, followed each saddle downhill to both its ends by relaxations in short steps, and gave the vibrations, by differences of its forces. Its basis is def2-SVP on H to F, and def2-TZVP on heavier atoms without the main groups' f functions, with diffuse functions on N, chalcogens and halogens. Every structure, vibration and energy here is from DFT or beyond. ", "energies": "Final energies are single points by PySCF, in the def2-TZVPD basis with density fitting, in SMD's continuum of water at 25 °C, with SMD18's radii for Br and I and at least 2 Å for each metal. Elements past Kr have def2's scalar-relativistic core potentials, and there is no other relativity, no spin–orbit coupling and no counterpoise correction. The second continuum is C-PCM, with 1.2 times the van der Waals radii (1.32 Å for H, and at least 2.4 Å for metals) and no surface tensions. The values in a vacuum are on the same structures. There most ions with two or more negative charges don't bind their last electrons, which only the basis holds in. CCSD(T) is a composite estimate of its basis limit in a vacuum, with ωB97M-V's solvation energy added: Hartree–Fock in quadruple zeta, MP2's correlation extrapolated from triple and quadruple zeta (both by PySCF), and Psi4's DLPNO-CCSD(T) less its local MP2 in triple zeta, with its normal cut-offs, but for a tight one on pairs and looser ones on triples. The bases are jun-cc-pV(n+d)Z for H, B to F and Al to Cl, cc-pwCVnZ for the d block, and aug-cc-pwCVnZ less its highest diffuse shell for the heavier p block, with core potentials from Cu on. The d block's outer cores and the heavier p block's d shells are correlated, and other cores are frozen. On 14 small reactions of ours, the local approximation was 0.014 eV (0.6% of their mean size) from canonical CCSD(T) on average, and at most 0.04 eV (3%), and bound every complex a little too weakly.", "charges_and_bond_orders": "Charges, Wiberg's bond orders (both in intrinsic atomic orbitals) and frontier levels are ωB97M-V's in SMD. Atoms are numbered by their lines in that point's own structure, and angles are in degrees.", "free_energies": "A free energy adds to each method's energy the zero-point and thermal terms of a rigid rotor and harmonic oscillator, with Grimme's free-rotor entropy for soft modes, at 1 mol/L. Each state is the lowest arrangement that was found for it, with no symmetry number or entropy of conformers, so values are for one bond. Changes of conformer and of hydrogen bonds, the moves of protons away from an intermediate's centre or within the reactants' and products' complexes, and a metal's uptake of water are all taken to be fast.", "barriers_and_rates": "The barrier is the largest rise in free energy along the path, from the separate reactants, their complex, or any intermediate that is reached before that rise's top. B3LYP-D4, with estimated thermal terms, judges which minima off the path are so reached. But where such a minimum seemed deep enough to raise the barrier, and its way in lay within about 30 kJ/mol of that top, ωB97M-V at 25 °C settles it for all methods. Every method's barrier is along the path that is lowest by ωB97M-V, which needn't be its own lowest. Rates are Eyring's, with no tunnelling or recrossing. The continuum is that of pure water at 25 °C at every temperature, which is a rough stand-in for a hot or concentrated bath, and its own entropy is counted in the energy. Bringing molecules together costs a gas's entropy here, so a barrier from the separate reactants probably grows too fast with temperature, by roughly 15 kJ/mol in 100 K, and these rates give no reliable activation energy."}, "known_errors": "These calculations missed their check against measurements, in every method. On 31 measured rates of molecules in water, ωB97M-V's barriers are 13 kJ/mol (17%) off on average, which is over a hundredfold in rate. It orders 49 of 53 clearly different pairs of molecules' rates rightly, but its differences are about as far off as the measured ones are large. Against 19 etch rates of Si, Ge and their compounds, each taken as one site's barrier, it's 27 kJ/mol (30%) off, and orders only 16 of 21 clear pairs rightly, so it doesn't predict selectivities. Its 22 activation energies are 30 kJ/mol (51%) too low on average. No molecule tested an oxidation, fluoride's attack on Si, or any bond of Si or Ge but Si–O, and nothing tested HfO₂, ZrO₂, a low-k film or any III–V compound but AlN. In our own tests, three new searches in place of the one, with an earlier and less thorough way of following them up, moved 102 barriers by 4 kJ/mol (6%) on average, 13 of them by over 10, and by at most 26. Converging and vibrating the structures again in a triple-zeta basis on every atom moved 21 smaller cases' barriers by 1.2 kJ/mol (1.4%) on average, and by at most 4. The forces leave out the grid's response. Adding it, on a finer grid, moved 34 structures' free energies by 0.3 kJ/mol on average (0.4% of a typical barrier), and by at most 3.", "separate_reactants": {"about": "The zero of every level is the cluster alone at 1 mol/L, and the etchant together with its waters at 13.8 mol/L, which is pure water's 55.3 shared among such clusters, each in the continuum.", "cluster": {"centre": "Si2", "centre's_charge": 1.01, "centre's_neighbours": [{"atoms": "Si2–P3", "group": "PH₂, which leaves", "length_ang": 2.26, "bond_order": 0.98, "charge": -0.17}, {"atoms": "Si2–O1", "group": "OH", "length_ang": 1.663, "bond_order": 0.74, "charge": -0.91, "hydrogen_bonds_accepted": 0, "angle_from_the_leaving_atom": 115}, {"atoms": "Si2–H5", "group": "H", "length_ang": 1.486, "bond_order": 0.89, "charge": -0.18, "angle_from_the_leaving_atom": 107}, {"atoms": "Si2–H6", "group": "H", "length_ang": 1.48, "bond_order": 0.92, "charge": -0.16, "angle_from_the_leaving_atom": 109}], "highest_filled_eV": -9.436, "lowest_empty_eV": 1.012}, "etchant_with_its_waters": {"molecules": "4 H₂O", "highest_filled_eV": -11.552}}, "mechanism": "associative: the centre takes a new group, and the bond breaks afterwards", "lowest_path_found": [{"point": "the reactants' complex", "molecules": "SiH₅PO + 4 H₂O", "free_energy_at_25_C_kJ_per_mol": {"ωB97M-V": 18.7, "PBE0-D3(BJ)": 12.3, "r²SCAN-D4": 13.8, "LC-ωPBE-D3(BJ)": 17.2, "CCSD(T)": 19.4, "ωB97M-V in C-PCM": 17.5}, "energy_without_thermal_terms_by_ωB97M-V_kJ_per_mol": -24.8, "centre": "Si2", "centre's_charge": 1.01, "centre's_neighbours": [{"atoms": "Si2–P3", "group": "PH₂, which leaves", "length_ang": 2.268, "bond_order": 0.95, "charge": -0.18}, {"atoms": "Si2–O1", "group": "OH", "length_ang": 1.657, "bond_order": 0.76, "charge": -0.91, "hydrogen_bonds_accepted": 1, "angle_from_the_leaving_atom": 110}, {"atoms": "Si2–H9", "group": "H", "length_ang": 1.481, "bond_order": 0.91, "charge": -0.17, "angle_from_the_leaving_atom": 113}, {"atoms": "Si2–H10", "group": "H", "length_ang": 1.486, "bond_order": 0.9, "charge": -0.18, "angle_from_the_leaving_atom": 107}]}, {"point": "saddle 1", "what": "Between the two ends of its descents, Si2–O6 forms, H16 moves from O6 to O5, H19 moves from O7 to O1 and H20 moves from O5 to O7.", "unstable_mode_per_cm": "514i", "that_mode_mostly_changes": ["O1–H19", "O7–H19"], "free_energy_at_25_C_kJ_per_mol": {"ωB97M-V": 94.2, "PBE0-D3(BJ)": 83.4, "r²SCAN-D4": 77.1, "LC-ωPBE-D3(BJ)": 90.0, "CCSD(T)": 102.1, "ωB97M-V in C-PCM": 97.1}, "energy_without_thermal_terms_by_ωB97M-V_kJ_per_mol": 47.8, "centre": "Si2", "centre's_charge": 1.06, "centre's_neighbours": [{"atoms": "Si2–P3", "group": "PH₂, which leaves", "length_ang": 2.3, "bond_order": 0.86, "charge": -0.23}, {"atoms": "Si2–O1", "group": "OH", "length_ang": 1.777, "bond_order": 0.55, "charge": -0.77, "hydrogen_bonds_accepted": 1, "angle_from_the_leaving_atom": 120}, {"atoms": "Si2–O6", "group": "OH", "length_ang": 1.785, "bond_order": 0.49, "charge": -0.93, "hydrogen_bonds_accepted": 1, "angle_from_the_leaving_atom": 92}, {"atoms": "Si2–H9", "group": "H", "length_ang": 1.5, "bond_order": 0.85, "charge": -0.23, "angle_from_the_leaving_atom": 119}, {"atoms": "Si2–H10", "group": "H", "length_ang": 1.542, "bond_order": 0.79, "charge": -0.28, "angle_from_the_leaving_atom": 90}], "other_changing_bonds": [{"atoms": "O1–H19", "length_ang": 1.231, "bond_order": 0.39}, {"atoms": "O5–H20", "length_ang": 1.54, "bond_order": 0.19}, {"atoms": "O7–H19", "length_ang": 1.184, "bond_order": 0.44}, {"atoms": "O7–H20", "length_ang": 1.03, "bond_order": 0.65}]}, {"point": "intermediate 1", "what": "an adduct", "molecules": "SiH₇PO₂ + 3 H₂O", "free_energy_at_25_C_kJ_per_mol": {"ωB97M-V": 78.0, "PBE0-D3(BJ)": 74.7, "r²SCAN-D4": 70.7, "LC-ωPBE-D3(BJ)": 79.3, "CCSD(T)": 82.0, "ωB97M-V in C-PCM": 77.3}, "energy_without_thermal_terms_by_ωB97M-V_kJ_per_mol": 31.4, "centre": "Si2", "centre's_charge": 1.08, "centre's_neighbours": [{"atoms": "Si2–P3", "group": "PH₂, which leaves", "length_ang": 2.309, "bond_order": 0.87, "charge": -0.24}, {"atoms": "Si2–O1", "group": "OH", "length_ang": 1.716, "bond_order": 0.66, "charge": -0.89, "hydrogen_bonds_accepted": 1, "angle_from_the_leaving_atom": 125}, {"atoms": "Si2–O5", "group": "OH₂", "length_ang": 1.855, "bond_order": 0.46, "charge": -0.71, "hydrogen_bonds_accepted": 0, "angle_from_the_leaving_atom": 117}, {"atoms": "Si2–H9", "group": "H", "length_ang": 1.522, "bond_order": 0.75, "charge": -0.28, "angle_from_the_leaving_atom": 92}, {"atoms": "Si2–H10", "group": "H", "length_ang": 1.514, "bond_order": 0.75, "charge": -0.27, "angle_from_the_leaving_atom": 93}]}, {"point": "saddle 2", "what": "Between the two ends of its descents, Si2–P3 breaks, H13 moves from O4 to O5, H14 moves from O7 to O4 and H15 moves from O5 to P3.", "unstable_mode_per_cm": "508i", "that_mode_mostly_changes": ["O4–H13", "O5–H13"], "free_energy_at_25_C_kJ_per_mol": {"ωB97M-V": 99.1, "PBE0-D3(BJ)": 88.8, "r²SCAN-D4": 82.8, "LC-ωPBE-D3(BJ)": 96.6, "CCSD(T)": 107.5, "ωB97M-V in C-PCM": 107.5}, "energy_without_thermal_terms_by_ωB97M-V_kJ_per_mol": 66.1, "centre": "Si2", "centre's_charge": 1.19, "centre's_neighbours": [{"atoms": "Si2–P3", "group": "PH₂, which leaves", "length_ang": 2.553, "bond_order": 0.56, "charge": -0.34}, {"atoms": "Si2–O1", "group": "OH", "length_ang": 1.751, "bond_order": 0.58, "charge": -0.97, "hydrogen_bonds_accepted": 0, "angle_from_the_leaving_atom": 178}, {"atoms": "Si2–O7", "group": "OH", "length_ang": 1.704, "bond_order": 0.66, "charge": -0.88, "hydrogen_bonds_accepted": 1, "angle_from_the_leaving_atom": 86}, {"atoms": "Si2–H9", "group": "H", "length_ang": 1.494, "bond_order": 0.84, "charge": -0.24, "angle_from_the_leaving_atom": 83}, {"atoms": "Si2–H10", "group": "H", "length_ang": 1.486, "bond_order": 0.85, "charge": -0.23, "angle_from_the_leaving_atom": 88}], "other_changing_bonds": [{"atoms": "P3–H15", "length_ang": 2.084, "bond_order": 0.23}, {"atoms": "O4–H13", "length_ang": 1.249, "bond_order": 0.38}, {"atoms": "O5–H13", "length_ang": 1.173, "bond_order": 0.45}, {"atoms": "O5–H15", "length_ang": 1.036, "bond_order": 0.64}, {"atoms": "O7–H14", "length_ang": 1.582, "bond_order": 0.16}]}, {"point": "the products' complex", "molecules": "SiH₄O₂ + H₃P + 3 H₂O", "free_energy_at_25_C_kJ_per_mol": {"ωB97M-V": -64.4, "PBE0-D3(BJ)": -54.0, "r²SCAN-D4": -62.7, "LC-ωPBE-D3(BJ)": -58.6, "CCSD(T)": -62.0, "ωB97M-V in C-PCM": -64.2}, "energy_without_thermal_terms_by_ωB97M-V_kJ_per_mol": -97.3, "centre": "Si2", "centre's_charge": 1.38, "centre's_neighbours": [{"atoms": "Si2–P3", "group": "PH₃, which leaves", "length_ang": 4.81, "bond_order": 0, "charge": 0.05}, {"atoms": "Si2–O1", "group": "OH", "length_ang": 1.643, "bond_order": 0.78, "charge": -0.94, "hydrogen_bonds_accepted": 0}, {"atoms": "Si2–O5", "group": "OH", "length_ang": 1.652, "bond_order": 0.75, "charge": -0.91, "hydrogen_bonds_accepted": 1}, {"atoms": "Si2–H9", "group": "H", "length_ang": 1.481, "bond_order": 0.87, "charge": -0.21}, {"atoms": "Si2–H10", "group": "H", "length_ang": 1.48, "bond_order": 0.88, "charge": -0.2}], "imaginary_modes_counted_as_real_per_cm": ["17i"]}], "barrier": {"at_25_C_kJ_per_mol": {"ωB97M-V": 99.1, "PBE0-D3(BJ)": 88.8, "r²SCAN-D4": 82.8, "LC-ωPBE-D3(BJ)": 96.6, "CCSD(T)": 107.5, "ωB97M-V in C-PCM": 107.5}, "range_over_the_methods_kJ_per_mol": 24.7, "that_range_as_percent_of_ωB97M-V's_barrier": 25, "by_ωB97M-V_it_runs": "from the separate reactants to saddle 2", "its_parts_by_ωB97M-V_kJ_per_mol": {"energy_in_a_vacuum": 110.1, "the_continuum": -44.0, "zero_point_energy": -6.4, "thermal_enthalpy": -0.5, "minus_T_times_entropy": 39.9}, "the_same_rise_by_the_structures'_B3LYP-D4_kJ_per_mol": 104.9}, "rates": [{"celsius": 25, "barrier_by_ωB97M-V_kJ_per_mol": 99.1, "log10_of_the_rate_per_second_in_pure_water": {"ωB97M-V": -4.6, "PBE0-D3(BJ)": -2.8, "r²SCAN-D4": -1.7, "LC-ωPBE-D3(BJ)": -4.1, "CCSD(T)": -6.0, "ωB97M-V in C-PCM": -6.0}}, {"celsius": 80, "barrier_by_ωB97M-V_kJ_per_mol": 107.2, "log10_of_the_rate_per_second_in_pure_water": {"ωB97M-V": -3.0, "PBE0-D3(BJ)": -1.5, "r²SCAN-D4": -0.6, "LC-ωPBE-D3(BJ)": -2.6, "CCSD(T)": -4.2, "ωB97M-V in C-PCM": -4.2}}, {"celsius": 160, "barrier_by_ωB97M-V_kJ_per_mol": 119.1, "log10_of_the_rate_per_second_in_pure_water": {"ωB97M-V": -1.4, "PBE0-D3(BJ)": -0.2, "r²SCAN-D4": 0.6, "LC-ωPBE-D3(BJ)": -1.1, "CCSD(T)": -2.4, "ωB97M-V in C-PCM": -2.4}}], "another_path": {"mechanism": "direct: no adduct of the new group was found to lie on the path", "points": ["the reactants' complex", {"point": "saddle 3", "what": "Between the two ends of its descents, H8 moves from O1 to O6, H13 moves from O4 to P3 and H18 moves from O6 to O4.", "unstable_mode_per_cm": "1071i", "that_mode_mostly_changes": ["O4–H13", "P3–H13"], "free_energy_at_25_C_kJ_per_mol": {"ωB97M-V": 116.6, "PBE0-D3(BJ)": 95.1, "r²SCAN-D4": 87.0, "LC-ωPBE-D3(BJ)": 104.0, "CCSD(T)": 119.9, "ωB97M-V in C-PCM": 119.4}, "energy_without_thermal_terms_by_ωB97M-V_kJ_per_mol": 77.9, "centre": "Si2", "centre's_charge": 1.05, "centre's_neighbours": [{"atoms": "Si2–P3", "group": "PH₃, which leaves", "length_ang": 2.308, "bond_order": 0.8, "charge": 0.08}, {"atoms": "Si2–O1", "group": "O", "length_ang": 1.593, "bond_order": 0.98, "charge": -1.08, "hydrogen_bonds_accepted": 2, "angle_from_the_leaving_atom": 107}, {"atoms": "Si2–H9", "group": "H", "length_ang": 1.488, "bond_order": 0.88, "charge": -0.19, "angle_from_the_leaving_atom": 106}, {"atoms": "Si2–H10", "group": "H", "length_ang": 1.49, "bond_order": 0.88, "charge": -0.19, "angle_from_the_leaving_atom": 103}], "other_changing_bonds": [{"atoms": "P3–H13", "length_ang": 1.626, "bond_order": 0.63}, {"atoms": "O4–H13", "length_ang": 1.336, "bond_order": 0.32}]}, {"point": "intermediate 2", "what": "an intermediate with the bond whole", "molecules": "SiH₅PO + 4 H₂O", "free_energy_at_25_C_kJ_per_mol": {"ωB97M-V": 84.2, "PBE0-D3(BJ)": 78.4, "r²SCAN-D4": 73.3, "LC-ωPBE-D3(BJ)": 74.6, "CCSD(T)": 82.2, "ωB97M-V in C-PCM": 91.0}, "energy_without_thermal_terms_by_ωB97M-V_kJ_per_mol": 46.8, "centre": "Si2", "centre's_charge": 1.09, "centre's_neighbours": [{"atoms": "Si2–P3", "group": "PH₃, which leaves", "length_ang": 2.348, "bond_order": 0.71, "charge": 0.34}, {"atoms": "Si2–O1", "group": "O", "length_ang": 1.579, "bond_order": 1.03, "charge": -1.06, "hydrogen_bonds_accepted": 2, "angle_from_the_leaving_atom": 108}, {"atoms": "Si2–H9", "group": "H", "length_ang": 1.484, "bond_order": 0.88, "charge": -0.18, "angle_from_the_leaving_atom": 100}, {"atoms": "Si2–H10", "group": "H", "length_ang": 1.484, "bond_order": 0.88, "charge": -0.18, "angle_from_the_leaving_atom": 100}]}, {"point": "held point 1", "what": "No lower saddle was found for this part, in which Si2–O7 forms and Si2–P3 breaks. In its place this is the structure relaxed with Si2–O7 held apart, from which DFT falls to the bonded side when it's let go.", "force_left_on_that_bond_eV_per_ang": 0.02, "free_energy_at_25_C_kJ_per_mol": {"ωB97M-V": 83.0, "PBE0-D3(BJ)": 80.6, "r²SCAN-D4": 73.9, "LC-ωPBE-D3(BJ)": 72.6, "CCSD(T)": 80.4, "ωB97M-V in C-PCM": 91.3}, "energy_without_thermal_terms_by_ωB97M-V_kJ_per_mol": 55.2, "note": "By ωB97M-V, with the thermal terms, it lies under a neighbouring minimum, and so is no barrier from that side.", "centre": "Si2", "centre's_charge": 1.08, "centre's_neighbours": [{"atoms": "Si2–P3", "group": "PH₃, which leaves", "length_ang": 2.349, "bond_order": 0.72, "charge": 0.36}, {"atoms": "Si2–O1", "group": "O", "length_ang": 1.584, "bond_order": 0.99, "charge": -1.03, "hydrogen_bonds_accepted": 3, "angle_from_the_leaving_atom": 106}, {"atoms": "Si2–O7", "group": "OH₂", "length_ang": 3.369, "bond_order": 0, "charge": -0.83, "hydrogen_bonds_accepted": 0, "angle_from_the_leaving_atom": 171}, {"atoms": "Si2–H9", "group": "H", "length_ang": 1.482, "bond_order": 0.88, "charge": -0.18, "angle_from_the_leaving_atom": 100}, {"atoms": "Si2–H10", "group": "H", "length_ang": 1.481, "bond_order": 0.88, "charge": -0.17, "angle_from_the_leaving_atom": 100}]}, "the products' complex"], "barrier_at_25_C_kJ_per_mol": {"ωB97M-V": 116.6, "PBE0-D3(BJ)": 95.1, "r²SCAN-D4": 87.0, "LC-ωPBE-D3(BJ)": 104.0, "CCSD(T)": 119.9, "ωB97M-V in C-PCM": 119.4}}, "net_reaction": {"about": "That bond's reaction with the neutral reagent, between separate molecules in the continuum with no explicit water, each at 1 mol/L but for water, which is pure. Against eight measured equilibria, ωB97M-V's net reactions are 28 kJ/mol (109%) too favourable for the four in which HF replaces a borate's OH, and 6 (47%) off on average for the rest.", "smiles": "O + O[SiH2]P >> O[SiH2]O + P", "free_energy_at_25_C_kJ_per_mol": {"ωB97M-V": -88.4, "PBE0-D3(BJ)": -72.6, "r²SCAN-D4": -83.2, "LC-ωPBE-D3(BJ)": -79.0, "CCSD(T)": -85.4, "ωB97M-V in C-PCM": -93.8}, "energy_without_thermal_terms_by_ωB97M-V_kJ_per_mol": -73.3}, "other_saddles_or_held_points": {"about": "These are the structures' own B3LYP-D4 energies, with no thermal terms, above the reactants' complex. None is on the paths above.", "list": [{"between": ["the reactants' complex", "an adduct"], "is_a_saddle": true, "energy_kJ_per_mol": 78.3, "changing_bonds_ang": ["Si–O 1.84", "O–H 1.23", "O–H 1.46", "O–H 1.05", "O–H 1.20"]}, {"between": ["the products' complex", "an adduct"], "is_a_saddle": true, "energy_kJ_per_mol": 89.3, "changing_bonds_ang": ["Si–P 2.48", "P–H 1.79", "O–H 1.18"]}, {"between": ["the reactants' complex", "an intermediate with the bond broken and a new group on the centre"], "is_a_saddle": true, "energy_kJ_per_mol": 92.0, "changing_bonds_ang": ["Si–P 3.18"]}, {"between": ["the reactants' complex", "the products' complex"], "is_a_saddle": true, "energy_kJ_per_mol": 101.2, "changing_bonds_ang": ["Si–P 2.54", "P–H 2.08", "O–H 1.03", "O–H 1.12", "O–H 1.65", "O–H 1.33"]}]}, "starts_in_the_search": 9126, "series": ["SiH₂(OH) bound to a dopant, in which what changes is the group that leaves", "SiH₂(OH)–PH₂ with each etchant"], "structures_ang": {"the separate cluster": ["O -0.618 0.122 1.534", "Si -0.725 0.323 -0.113", "P 1.170 -0.097 -1.269", "H -0.340 -0.743 1.875", "H -1.784 -0.552 -0.681", "H -1.094 1.745 -0.291", "H 2.025 0.583 -0.359", "H 1.367 -1.383 -0.695"], "the reactants' complex": ["O -1.639 0.609 -0.159", "Si -1.738 -0.320 -1.526", "P 0.214 -1.424 -1.854", "O -1.144 -0.604 2.138", "O 1.338 -1.484 1.461", "O 2.461 0.980 1.084", "O 0.431 2.442 -0.030", "H -1.501 0.138 0.718", "H -2.067 0.616 -2.626", "H -2.805 -1.346 -1.401", "H 0.895 -0.334 -2.459", "H -0.195 -2.026 -3.075", "H -1.720 -1.363 2.317", "H -0.247 -0.991 1.955", "H 1.181 -1.826 0.564", "H 1.788 -0.613 1.311", "H 1.752 1.535 0.670", "H 3.191 0.986 0.448", "H 0.157 3.181 0.533", "H -0.352 1.844 -0.070"], "saddle 1": ["O 1.144 -1.403 0.496", "Si -0.079 -1.636 -0.772", "P -0.538 0.059 -2.256", "O 0.190 2.938 -0.641", "O -0.803 1.466 1.510", "O -1.208 -0.958 0.433", "O 1.180 0.114 2.373", "H 2.047 -1.591 0.196", "H -0.839 -2.926 -0.872", "H 1.086 -2.116 -1.660", "H -1.956 0.035 -2.290", "H -0.327 -0.613 -3.487", "H 0.110 2.206 -1.291", "H 1.146 3.084 -0.558", "H -0.458 2.051 0.794", "H -1.071 0.626 1.043", "H -2.127 -1.093 0.159", "H 0.937 -0.338 3.199", "H 1.156 -0.663 1.480", "H 0.411 0.758 2.142"], "intermediate 1": ["O 1.424 -0.844 -0.961", "Si 1.035 -0.227 0.592", "P 2.380 -0.428 2.459", "O -2.562 -0.764 -0.175", "O -0.605 0.603 0.837", "O -0.862 3.146 0.196", "O -0.912 -1.863 -2.054", "H 1.918 -0.224 -1.522", "H 1.559 1.168 0.287", "H 0.276 -1.499 0.911", "H 2.702 -1.807 2.340", "H 3.590 0.058 1.895", "H -2.049 -1.222 -0.892", "H -2.897 -1.473 0.396", "H -1.423 0.077 0.532", "H -0.706 1.571 0.571", "H -1.663 3.319 -0.326", "H -0.129 3.428 -0.376", "H -0.035 -1.512 -1.763", "H -1.044 -1.508 -2.947"], "saddle 2": ["O -0.773 -0.154 2.815", "Si -0.862 -0.822 1.198", "P -1.077 -1.839 -1.133", "O 0.849 1.389 -1.522", "O -0.372 0.258 -3.277", "O 2.166 1.399 2.290", "O 0.552 -0.077 0.605", "H -0.930 0.801 2.868", "H -2.163 -0.181 0.842", "H -0.775 -2.206 1.732", "H -2.316 -2.527 -1.020", "H -0.267 -3.009 -1.160", "H 0.234 0.851 -2.467", "H 0.733 0.796 -0.702", "H -0.732 -0.543 -2.728", "H -1.148 0.782 -3.544", "H 2.251 0.988 3.164", "H 1.761 2.262 2.471", "H 1.800 1.412 -1.718", "H 1.069 0.420 1.285"], "the products' complex": ["O -1.118 -1.731 -0.440", "Si -0.787 -2.017 1.143", "P -0.513 2.110 -1.314", "O 1.073 -1.231 -1.952", "O 0.132 -0.826 1.828", "O -0.936 1.619 2.031", "O 2.335 -0.133 0.231", "H 0.881 -0.547 -2.611", "H 0.015 -3.250 1.313", "H -2.104 -2.118 1.809", "H -0.867 3.240 -2.095", "H -1.080 1.150 -2.190", "H 1.604 -0.773 -1.254", "H 0.807 1.999 -1.819", "H -0.291 0.069 1.957", "H -0.915 1.886 1.088", "H -1.877 1.616 2.267", "H 2.379 0.835 0.191", "H -0.350 -1.572 -1.054", "H 1.612 -0.325 0.870"], "saddle 3": ["O -0.229 0.904 1.707", "Si 0.601 -0.334 2.268", "P 1.005 -1.738 0.481", "O 1.099 0.026 -1.880", "O -2.288 0.464 0.102", "O 0.899 2.187 -0.319", "O -1.508 -0.240 -2.395", "H 0.493 1.747 0.490", "H -0.088 -1.164 3.293", "H 1.973 -0.022 2.757", "H -0.068 -2.645 0.391", "H 2.090 -2.589 0.771", "H 1.136 -0.859 -0.880", "H 0.149 -0.059 -2.187", "H -1.521 0.611 0.736", "H -2.853 -0.195 0.532", "H 1.726 2.586 -0.009", "H 1.108 0.886 -1.362", "H -1.888 0.413 -3.002", "H -1.835 0.019 -1.492"], "intermediate 2": ["O -0.126 0.835 1.701", "Si 0.708 -0.398 2.227", "P 0.760 -2.020 0.529", "O 1.306 0.801 -2.214", "O -2.204 0.493 0.088", "O 1.036 2.511 -0.015", "O -1.154 -0.565 -2.194", "H 0.582 1.918 0.650", "H 0.131 -1.200 3.334", "H 2.164 -0.200 2.442", "H -0.515 -2.465 0.148", "H 1.467 -3.186 0.864", "H 1.350 -1.558 -0.657", "H 0.450 0.317 -2.236", "H -1.449 0.616 0.734", "H -2.832 -0.091 0.539", "H 0.407 3.227 -0.189", "H 1.213 1.423 -1.456", "H -1.715 -0.257 -2.921", "H -1.578 -0.202 -1.374"], "held point 1": ["O -0.190 0.305 -0.242", "Si -0.057 -1.265 -0.091", "P -2.009 -1.993 0.994", "O -2.554 1.514 0.238", "O 1.284 1.495 -2.115", "O 0.913 1.928 1.625", "O 2.894 -0.728 -1.628", "H -1.675 1.092 0.054", "H 0.966 -1.786 0.847", "H -0.120 -2.089 -1.321", "H -3.184 -1.741 0.268", "H -2.041 -3.371 1.268", "H -2.455 1.905 1.119", "H 1.635 2.318 -1.743", "H 0.680 1.127 -1.412", "H 2.414 0.108 -1.831", "H 0.531 1.317 0.943", "H 1.871 1.802 1.558", "H 3.312 -0.565 -0.770", "H -2.214 -1.373 2.237"]}, "run_times": ["search by a learned potential (OrbMol-v2) plus a model of solvation, 2 runs (12 to 20 atoms): 287 to 1,152 s each on 16 vCPUs (AMD EPYC).", "convergence of saddles, with the descents to their ends, by B3LYP-D4 in C-PCM water, in PySCF, 7 runs (20 atoms): 179 to 621 s each on 8 vCPUs (AMD EPYC, Intel Xeon).", "relaxation of the lowest candidates by B3LYP-D4 in C-PCM water, in PySCF, 4 runs (20 atoms): 213 to 373 s each on 8 vCPUs (AMD EPYC).", "vibrations by B3LYP-D4 in C-PCM water, in PySCF, 8 runs (20 atoms): 200 to 323 s each on 16 vCPUs (AMD EPYC, Intel Xeon).", "def2-TZVPD single points in PySCF, in four functionals in SMD water, and in ωB97M-V also in C-PCM and a vacuum, 16 runs (3 to 20 atoms): 18 to 368 s each on 4 vCPUs (AMD EPYC, Intel Xeon).", "search by a learned potential (OrbMol-v2) plus a model of solvation, 4 runs (3 to 8 atoms): 10 to 135 s each on 4 vCPUs (AMD EPYC).", "relaxation of the lowest candidates by B3LYP-D4 in C-PCM water, in PySCF, 5 runs (3 to 12 atoms): 14 to 133 s each on 4 vCPUs (AMD EPYC, Intel Xeon).", "vibrations by B3LYP-D4 in C-PCM water, in PySCF, 5 runs (3 to 12 atoms): 7 to 235 s each on 4 vCPUs (AMD EPYC, Intel Xeon)."]}